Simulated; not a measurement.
{"formula": "BaMn(SO4)2", "space_group": "C2/m", "property": "Bader charges", "method": {"name": "r²SCAN+U (U = 1.7 eV on Mn), with Bader's analysis of the density", "program": "our DFT code", "known_error": "In our tests on over 100 crystals, our DFT code's and VASP's mean charges of an element differed by 0.01 e in the median, and by about 0.3 e at most, in perchlorates, where our DFT code's match a calculation with all the electrons."}, "notes": ["A Bader charge is not an oxidation state: in a salt it's usually smaller, and in an alloy it also counts how the atoms share the space.", "Our own script averages the atoms' charges, and gives any maximum of the density on a bond between two like atoms of a non-metal or metalloid to those atoms.", "The remaining notes are on the crystal's structure and ground state.", "In our tests on oxides of divalent Mn or Ni, the gap in r²SCAN with a U was mostly too narrow, by up to 1.8 eV.", "r²SCAN+U can choose the wrong magnetic order, or give one to a crystal that really has none."], "structure": {"cell": {"a": 8.361, "b": 5.307, "c": 7.933, "beta": 94.72}, "sites": [["Ba", "2a", 0, 0, 0], ["Mn", "2c", 0, 0, 0.5], ["S", "4i", 0.3738, 0, 0.7182], ["O", "4i", 0.2461, 0, 0.5821], ["O", "4i", 0.3136, 0, 0.8896], ["O", "8j", 0.0245, 0.2717, 0.2947]], "relaxed_in": "r²SCAN+U (U = 1.7 eV on Mn)", "starting_structure": "a guess, made by putting other elements into a structure that a learned potential had relaxed, and scaling its cell"}, "values": {"mean_charges_e": {"Ba": 1.73, "Mn": 1.66, "S": 4.09, "O": -1.45}, "mean_basin_volumes_Å3": {"Ba": 25.2, "Mn": 10.0, "S": 3.5, "O": 16.1}}, "ground_state": {"method": "r²SCAN+U", "program": "our DFT code", "energy_above_hull_meV_per_atom": 19, "magnetic_order": "antiferromagnetic"}, "notes_on_the_results": {"notes": ["The basins leave out 2% of the cell, where the density is under 0.001 electrons per bohr³."]}, "run_times": {"this_property": ["Our DFT code, r²SCAN+U single point with Bader charges (24 atoms, 120 k-points, spin-polarised): 26 s on 16 vCPUs (AMD EPYC)."]}}